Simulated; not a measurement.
{"formula": "Sr2PtO4", "space_group": "I4_1/acd", "property": "orbital make-up of the electronic states", "method": {"name": "r²SCAN, with Löwdin's projections of the states", "program": "our DFT code", "known_error": "In our tests on 61 crystals, our DFT code and VASP agreed within 0.05 eV on a centre and 1 point on a share nine times in ten, but another choice of orbitals often changes a share by 10 to 60% of itself, and typically moves a centre by 0.1 eV, or by 0.3 for an early metal's d and 0.7 for a metal's p."}, "notes": ["Our DFT code projects the states on free atoms' orbitals, made orthogonal by Löwdin's method, and our own script averages over energy, so counts and shares are approximate.", "A shell's centre is the mean energy of the middle 80% of its filled states, over all its element's atoms, and its marks are the means around their 10% and 90% points. Its count includes its share of the bonds, so a formally empty shell has one too.", "What a shell has below the lowest energy that is counted, as in the 2s bands of N, O and F, is left out, so its count can be short.", "Energies are from the valence-band top, and states are counted down to −12 eV. A shell may have gaps between its marks, so its centre is a mean and needn't be a level. Weight in a distant band can pull a mark far out, and the centre too.", "The shares of the highest filled and the lowest empty state are means over any states that are degenerate with them. Those within 0.3 eV can differ, since a flatter band nearby can outweigh that state.", "The rest of the states lies in shells that aren't named, such as most elements' outer s, or in no orbital, as between the atoms. Most metals' empty p shells aren't projected on, so their neighbours' counts and shares take in part of that weight.", "The empty d shell of Sr is projected on for the shares, and not for the counts.", "The d shell of Sr is wide enough to take in part of the neighbours' states, so its weight in the filled states can be too high.", "These states are calculated without spin–orbit coupling, which would split Pt 5d."], "caution": "The crystal's structure or ground state is in some doubt; see the notes after the results.", "structure": {"origin_choice": 2, "cell": {"a": 5.494, "c": 26.05}, "sites": [["Sr", "16d", 0, 0.25, 0.0499], ["Pt", "8a", 0, 0.25, 0.375], ["O", "16d", 0, 0.25, 0.2955], ["O", "16f", 0.1855, 0.4355, 0.125]], "relaxed_in": "r²SCAN", "starting_structure": "a calculated one from the Alexandria database"}, "values": {"filled_shells": {"Pt 5d": {"electrons_per_atom": 7.6, "centre_eV": -3.96, "lower_mark_eV": -6.7, "upper_mark_eV": -0.5}, "O 2p": {"electrons_per_atom": 5.1, "centre_eV": -3.0, "lower_mark_eV": -6.1, "upper_mark_eV": -0.9}}, "shares_within_0.3_eV_of_the_valence_band_top_percent": {"O 2p": 49, "Pt 5d": 45, "Sr 4d": 4, "the rest": 3}, "shares_within_0.3_eV_of_the_conduction_band_bottom_percent": {"Pt 5d": 56, "O 2p": 30, "Sr 4d": 4, "the rest": 10}, "shares_of_the_highest_filled_state_percent": {"O 2p": 53, "Pt 5d": 43, "Sr 4d": 1, "the rest": 3}, "shares_of_the_lowest_empty_state_percent": {"Pt 5d": 57, "O 2p": 29, "Sr 4d": 4, "the rest": 9}}, "ground_state": {"method": "r²SCAN", "program": "our DFT code", "energy_above_hull_meV_per_atom": 12, "magnetic_order": "none"}, "notes_on_the_results": {"notes": ["The remaining notes are on the crystal's structure and ground state.", "In our tests on compounds of Rh, Ir, Pd, Pt or Au with oxygen or a halogen, so narrow a gap in r²SCAN was typically 45 to 65% narrower than HSE06's, which may itself be too wide."]}, "run_times": {"this_property": ["Our DFT code, r²SCAN single point with density of states, 2 runs (28 atoms, 6×6×6 k-mesh, 11×11×11 k-mesh for the density of states): 55 to 64 s each on 16 vCPUs (AMD EPYC).", "Of these, the runs added for the analysis of the shells (methods run: r²SCAN) used 17 vCPU-minutes.", "Of these, the runs added for the analysis of the band edges (methods run: r²SCAN) used 15 vCPU-minutes.", "A calculation may also rest on runs that weren't added for it."]}}